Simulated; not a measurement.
{"title": "A matched pair for the selective deposition of HfO₂: HfCl₄, with imidazole as the inhibitor, on Ru(0001) and on HfO₂", "precursor": "HfCl₄ [hafnium tetrachloride]", "inhibitor": "imidazole", "series": ["Selective deposition: HfCl₄ [hafnium tetrachloride], after each inhibitor, on two surfaces. The first is bare Ru(0001), and the second is amorphous HfO₂ with 6.7 OH per nm²"], "method": "Plane-wave PAW DFT, on periodic slabs. Learned potentials quenched any glass and proposed the poses and paths, and r²SCAN+rVV10 refined the lowest, so it gives the structures, bond lengths and charges. The other functionals' energies are single points on those structures, with hybrids only where the slab has a gap. A lower pose or path may exist, and only a few sorts of first reaction were searched. On a layer those were up to three sorts at what is left of the surface, and one attack on the inhibitor.", "known_errors": "Such calculations failed our test of whether they predict a measured selectivity. A kinetic rule, which we fixed beforehand, turned their energies into a call of growth on one surface, on the other, or with no selectivity. It was right for 22 of 50 published cases (44%), where always saying “no selectivity” is right for 25. Of the 25 selective cases it got 6 and had 3 backwards, and it called 9 of the other 25 selective. Where all the functionals agreed it was right for 19 of 38. On 24 further cases it got 11, as does that same guess. This tests the slabs, the energies and that rule together, and says nothing of any one energy's accuracy. The simpler comparisons of rates that are given here weren't tested themselves, and neither they nor the methods' agreement should be read as a forecast of whether or where a film grows. Each surface is one small, ideal patch, which is taken to stay as it is. A rate is that of the most reactive site that was found, however scarce, so a face with few such sites can seem as reactive as one with many. Steps, grain boundaries, dirt, later reactions, the precursor's decomposition in the gas and the growth of nuclei are left out, so a ratio of first steps' rates isn't a film's selectivity. This method's transition states missed our check against measurements: r²SCAN+rVV10 put 18 of 19, mostly of small molecules on silicon and metals, lower against the gas than experiments do, and was off by 0.38 eV on average (76% of their mean size, or 3.7 decades in a rate at 250 °C), and rev-vdW-DF2 by 0.30 eV (59%). A second check judged r²SCAN+rVV10's mean errors by pass marks that we fixed beforehand. Its measurements are mostly of small molecules, and its desorptions mostly of weakly bound ones, near 200 K. The 55 free-energy barriers to desorption from metals were 22% off, mostly too high, which passes, but is no better than guessing one value for all (rev-vdW-DF2 was 30% off, mostly too low, and misses). Without Au and Ag r²SCAN+rVV10's error is 32%, which would miss. The 31 on bare oxides and graphite were 18% off, which passes (rev-vdW-DF2 was 29% off, and misses). The 20 prefactors of desorption were 1.5 decades off, mostly too high, which only just passes, but is no better than guessing one value for all. The 16 free-energy barriers to a first reaction on metals were 26% off, mostly too low, which misses (rev-vdW-DF2 was 26% off, mostly too low, and misses). The 14 free-energy barriers to a layer's decomposition on metals were 51% off, mostly too high, which misses, and is no better than guessing one value for all (rev-vdW-DF2 was 50% off, and misses). The worst was four times too high, in a perfect layer that left its fragments no free site, and 3 more layers gave no value. The 10 chances that a precursor reacts at a collision were 4.2 decades off, too high in 8, which misses, and is no better than guessing one value for all (rev-vdW-DF2 was 4.0 decades off, too high in 8, and misses). About half of those references are our estimates from the dose that saturates a face, whereas the calculation is for its best site. The 12 chances that H₂ or CH₄ reacts at a collision with a metal were 1.6 decades off, too high in 12, which passes (rev-vdW-DF2 was 1.0 decades off, too high in 10, and passes). The 43 full layers' densities were 27% off, which misses. On metals the outcome was right for 42 of 43 molecules that react on heating, and 18 of 27 that leave whole, which misses. Another 5 of its slowest cases hadn't ended. No rate was checked for a precursor of Mo, Ru or Hf, on a native oxide, or for any precursor on a layer.", "definitions": "Energies are electronic ones, in eV, with no zero-point term. A binding energy, a top and a reaction energy count from the surface and the molecule apart, and are negative where they lie lower. A reaction's top is its highest saddle, or what stands in for one, and its products may lie higher still. Its barrier is that top above the whole molecule's bound state, as it's given. No barrier was searched between that state and the gas or a path's start, so the desorption barrier is taken as the binding's size. A reaction's values are those of the site where its path was followed, and its product may lie lower at another. A table of the fastest reaction's rates takes each method's own fastest at each temperature. But on a layer each reaction's way in from the gas was followed too, and gives the top where it's the harder step. A layer's loss counts from the intact layer, with any co-reactant apart. It's that of one of the better-held molecules, so a weaker one may go sooner, and the last ones later. A method that has no value for it is given r²SCAN+rVV10's in the fates. Those and the uptakes are a freshly dosed layer's, before any co-reactant. A star marks what is bound to the surface, and ·H a molecule or ligand that has taken up a hydrogen.", "rates": {"about": "Rates are by transition-state theory, from each named method's energies on r²SCAN+rVV10's structures, with a value for each temperature. The spread is the range of the methods' logarithms. rev-vdW-DF2 and optB88-vdW are close kin, so their agreement shows little. Gases are ideal, with their translation, rigid rotation, symmetry number and spin. Calculated vibrations are r²SCAN+rVV10's harmonic ones, of the whole molecule and of the surface's light atoms that it engages. A small imaginary one counts as real, and any under 50 cm⁻¹ is raised to that. Vibrations from the clean face are r²SCAN+rVV10's harmonic ones for the same sort of state without the inhibitor, so they leave out any entropy that crowding takes. Estimated vibrations come from a rule of ours, which turns a gas's rigid motions into soft vibrations and is fitted to calculated ones, so their prefactors are only typical ones. On 919 calculated states, most of them outside that fit, it misses the free energy's thermal part by 12% on average (about 13-fold in a rate at 280 °C), and by far more with bulky ligands, so it's shifted to match a like calculated state where there is one. Every site is taken to cover 0.2 nm², to match the calculated one, to ignore its neighbours and to trap each molecule that strikes it while it's empty. Desorption follows from that by detailed balance. “At once” marks a constant over kT/h, about 10¹³ s⁻¹, where this theory fails and no spread is given. A reaction's rate is how fast an unreacted site is converted for good, if that were its only reaction. A product can fall back until its by-product leaves, or until a further step uses it up, which is assumed to take a second. Only the time that a site spends unreacted is counted, so a rate can exceed that step's. A layer's group that leaves as a molecule counts as lost only once it's in the gas. An H atom that splits off an arriving molecule on a metal is assumed not to return. The rate includes the wait for a molecule, so it can't exceed the collisions, and methods that all reach that limit may still differ on the barrier. Tunnelling, other conformers and a weakly bound molecule's free gliding are left out, so the spread isn't the whole error. These are single steps on an ideal face, and not rates of growth.", "celsius": [150, 250, 350], "pressures_Pa": {"precursor": 10, "inhibitor": 100}}, "surfaces": {"Ru(0001)": {"is": "bare Ru(0001)", "work_function_eV": {"r²SCAN+rVV10": 5.15}}, "HfO₂": {"is": "amorphous HfO₂ with 6.7 OH per nm²", "note": "This is one patch of 1.2 nm² of one glass, whose sites differ from each other and from other patches'.", "slab's_band_edges_from_the_vacuum_eV": {"r²SCAN+rVV10": {"highest_filled": -5.69, "lowest_empty": -1.4}, "HSE06-D3(BJ)": {"highest_filled": -6.39, "lowest_empty": -1.07}}}}, "precursor_on_the_clean_surfaces": {"Ru(0001)": {"cell": "1.01 nm², 64 atoms before the gas, 3×3 k-points and 510 eV", "whole_molecule": {"held_by": "4 bonds between its Hf and the face's Ru and 3 bonds between its Cl and the face's Ru", "shortest_distances_Å": {"its Hf to the face's Ru": 2.54, "its Cl to the face's Ru": 2.45}, "its_most_stretched_bond": "Hf–Cl, by 10%", "bader_charge_of_the_bound_molecule_e": -0.32, "binding_energy_eV": {"r²SCAN+rVV10": -2.91, "rev-vdW-DF2": -2.4, "optB88-vdW": -2.38, "spread": "0.53 eV (18%)"}, "vibrations": "calculated", "desorption": {"log10_prefactor_per_second_at_250_C": 17.1, "log10_rate_constant_per_second": {"r²SCAN+rVV10": [-16.3, -9.9, -5.6], "rev-vdW-DF2": [-10.2, -5.0, -1.4], "optB88-vdW": [-9.9, -4.7]}}}, "fastest_reaction_by_r²SCAN+rVV10_at_250_C": {"equation": "HfCl₄ → HfCl₃* + Cl*", "doubts": ["Some of these results are doubtful; see the notes after them."], "sort": "scission of its Hf–Cl bond", "lengths_at_its_top_Å": {"Hf–Cl, parting": 4.21}, "bader_charge_of_the_gas's_atoms_at_its_end_e": -0.28, "reaction_energy_eV": {"r²SCAN+rVV10": -2.92, "rev-vdW-DF2": -2.41, "optB88-vdW": -2.32, "spread": "0.60 eV (21%)"}, "vibrations": "calculated", "log10_prefactor_per_second_at_250_C": 12.7, "notes_on_the_results": {"doubts": ["By r²SCAN+rVV10 at 250 °C its product mostly falls back, so its rate rests on the assumed further step, and would be higher if that is quicker, as when its parts move apart on the metal or one of them desorbs.", "Its saddle is very loose, or another motion's."]}}}, "HfO₂": {"cell": "1.19 nm², 105 atoms before the gas, 1×1 k-points and 540 eV", "whole_molecule": {"held_by": "2 bonds between its Hf and the face's O, 1 bond between its Cl and the face's Hf and 2 hydrogen bonds between its Cl and the face's H", "shortest_distances_Å": {"its Hf to the face's O": 2.13, "its Cl to the face's Hf": 2.75, "its Cl to the face's H": 2.24}, "its_most_stretched_bond": "Hf–Cl, by 9%", "bader_charge_of_the_bound_molecule_e": -0.12, "binding_energy_eV": {"r²SCAN+rVV10": -2.85, "rev-vdW-DF2": -2.36, "optB88-vdW": -2.59, "HSE06-D3(BJ)": -3.03, "ωB97M-V": -3.01, "spread": "0.67 eV (24%)"}, "vibrations": "calculated", "desorption": {"log10_prefactor_per_second_at_250_C": 17.6, "log10_rate_constant_per_second": {"r²SCAN+rVV10": [-15.0, -8.7, -4.5], "rev-vdW-DF2": [-9.2, -4.1, -0.6], "optB88-vdW": [-11.9, -6.3, -2.5], "HSE06-D3(BJ)": [-17.2, -10.5, -6.0], "ωB97M-V": [-16.9, -10.3, -5.9], "spread": [8.0, 6.4, 5.4]}}}, "fastest_reaction_by_r²SCAN+rVV10_at_250_C": {"equation": "O–H* + HfCl₄ → O–HfCl₃* + HCl", "sort": "exchange of its Cl with the face's O–H", "lengths_at_its_top_Å": {"O–H, parting": 1.39, "H–Cl, forming": 1.43, "Hf–O, forming": 1.88}, "reaction_energy_with_the_by_product_in_the_gas_eV": {"r²SCAN+rVV10": -1.53, "rev-vdW-DF2": -1.23, "optB88-vdW": -1.38, "HSE06-D3(BJ)": -1.68, "ωB97M-V": -1.65, "spread": "0.45 eV (29%)"}, "desorption_barrier_of_the_by_product_eV": {"r²SCAN+rVV10": 0.39, "rev-vdW-DF2": 0.37, "optB88-vdW": 0.41, "HSE06-D3(BJ)": 0.42, "ωB97M-V": 0.34, "spread": "0.08 eV (21%)"}, "vibrations": "calculated", "log10_prefactor_per_second_at_250_C": 12.5}, "other_reactions": [{"equation": "HfCl₄ → HfCl₃* + Cl*", "r²SCAN+rVV10": {"reaction_energy_eV": -2.65}, "notes_on_the_results": {"doubts": ["At 250 °C its product mostly falls back."]}}]}}, "inhibitor_on_the_clean_surfaces": {"Ru(0001)": {"cell": "1.01 nm², 64 atoms before the gas, 3×3 k-points and 510 eV", "whole_molecule": {"held_by": "3 bonds between its C and the face's Ru and 2 bonds between its N and the face's Ru", "shortest_distances_Å": {"its C to the face's Ru": 2.16, "its N to the face's Ru": 2.14}, "its_most_stretched_bond": "N–C, by 6%", "bader_charge_of_the_bound_molecule_e": -0.42, "binding_energy_eV": {"r²SCAN+rVV10": -2.03, "rev-vdW-DF2": -1.7, "optB88-vdW": -1.55, "spread": "0.48 eV (24%)"}, "vibrations": "calculated", "desorption": {"log10_prefactor_per_second_at_250_C": 18.6, "log10_rate_constant_per_second": {"r²SCAN+rVV10": [-5.2, -0.7, 2.4], "rev-vdW-DF2": [-1.3, 2.6, 5.1], "optB88-vdW": [0.5, 4.0, 6.3], "spread": [5.7, 4.7, 3.9]}}}, "fastest_reaction_by_r²SCAN+rVV10_at_250_C": {"equation": "imidazole → C₃H₃N₂* + H*, by C–H scission", "doubts": ["Some of these results are doubtful; see the notes after them."], "sort": "scission of one of its C–H bonds", "lengths_at_its_top_Å": {"C–H, parting": 1.48}, "bader_charge_of_the_gas's_atoms_at_its_end_e": -0.61, "reaction_energy_eV": {"r²SCAN+rVV10": -2.35, "rev-vdW-DF2": -2.02, "optB88-vdW": -1.88, "spread": "0.47 eV (20%)"}, "vibrations": "calculated", "log10_prefactor_per_second_at_250_C": 13.9, "notes_on_the_results": {"doubts": ["By r²SCAN+rVV10 at 250 °C its H could return within a second, so its rate holds only if that H is carried off.", "Another proposed path, which might be lower, came to nothing in DFT."]}}, "other_reactions": [{"equation": "imidazole → N₂C₃H₃* + H*, by N–H scission", "r²SCAN+rVV10": {"reaction_energy_eV": -2.39}}]}, "HfO₂": {"cell": "1.19 nm², 105 atoms before the gas, 1×1 k-points and 540 eV", "whole_molecule": {"held_by": "1 bond between its N and the face's Hf and 1 hydrogen bond between its H and the face's O", "shortest_distances_Å": {"its N to the face's Hf": 2.44, "its H to the face's O": 2.22}, "bader_charge_of_the_bound_molecule_e": 0.05, "binding_energy_eV": {"r²SCAN+rVV10": -1.52, "rev-vdW-DF2": -1.34, "optB88-vdW": -1.53, "HSE06-D3(BJ)": -1.57, "ωB97M-V": -1.63, "spread": "0.29 eV (19%)"}, "vibrations": "calculated", "desorption": {"log10_prefactor_per_second_at_250_C": 17.6, "log10_rate_constant_per_second": {"r²SCAN+rVV10": [1.0, 4.2, 6.3], "rev-vdW-DF2": [3.1, 5.9, 7.8], "optB88-vdW": [0.9, 4.1, 6.2], "HSE06-D3(BJ)": [0.4, 3.7, 5.9], "ωB97M-V": [-0.3, 3.1, 5.4], "spread": [3.4, 2.8, 2.4]}}}, "fastest_reaction_by_r²SCAN+rVV10_at_250_C": {"equation": "OH* + imidazole → N₂C₃H₃* + H₂O (one of its paths)", "sort": "condensation of its N–H with the face's O–H group", "lengths_at_its_top_Å": {"N–H, parting": 1.72, "H–O, forming": 1.02, "Hf–N, forming": 2.62}, "desorption_barrier_of_the_by_product_eV": {"r²SCAN+rVV10": 0.43, "rev-vdW-DF2": 0.31, "optB88-vdW": 0.35, "HSE06-D3(BJ)": 0.33, "ωB97M-V": 0.35, "spread": "0.12 eV (28%)"}, "vibrations": "calculated", "log10_prefactor_per_second_at_250_C": 12.7}, "other_reactions": [{"equation": "imidazole → N₂C₃H₃* + H*, by N–H scission", "r²SCAN+rVV10": {"reaction_energy_eV": -0.95}, "notes_on_the_results": {"doubts": ["At 250 °C its product mostly falls back."]}}, {"equation": "OH* + imidazole → N₂C₃H₃* + H₂O (one of its paths)", "doubts": ["Its rate, and any one energy for its whole equation, let the by-product leave as the product takes its settled form, which has more bonds to the face. No barrier to that was searched for, so the rate is an upper limit."]}]}}, "inhibitor_layers": {"Ru(0001)": {"form": "a layer of C₃H₃N₂ from imidazole, held by N–Ru and C–Ru bonds (imidazole → C₃H₃N₂* + ½ H₂)", "molecules_in_the_cell": 7, "molecules_per_nm2": 4.4, "height_Å": 3.5, "bonds_to_the_face": {"C–Ru": {"for_each_molecule": 2.4, "mean_Å": 2.39}, "N–Ru": {"for_each_molecule": 1.6, "mean_Å": 2.18}}, "share_of_the_face_hidden_from_above": 0.97, "widest_opening_from_above_Å": 0.8, "widest_opening_with_one_missing_Å": 3.0, "energy_of_adding_the_first_eV": {"r²SCAN+rVV10": -1.72, "rev-vdW-DF2": -1.44, "optB88-vdW": -1.35, "spread": "0.37 eV (22%)"}}, "HfO₂": {"form": "a layer of C₃H₃N₂ from imidazole, held by N–Hf bonds, in place of some of the face's OH (imidazole + OH* → C₃H₃N₂* + H₂O)", "molecules_in_the_cell": 4, "molecules_per_nm2": 3.3, "height_Å": 2.6, "bonds_to_the_face": {"N–Hf": {"for_each_molecule": 1.5, "mean_Å": 2.37}, "C–Hf": {"for_each_molecule": 0.2, "mean_Å": 2.75}}, "hydrogen_bonds": {"the face's O–H to its N": {"for_each_molecule": 0.2, "mean_Å": 1.7}}, "share_of_the_face_hidden_from_above": 0.64, "widest_opening_from_above_Å": 4.7, "widest_opening_with_one_missing_Å": 4.9, "face's_protons_left_in_the_cell": {"O–H": 3}, "energy_of_adding_the_first_eV": {"r²SCAN+rVV10": 0.03, "rev-vdW-DF2": 0.12, "optB88-vdW": 0.05, "HSE06-D3(BJ)": -0.1, "ωB97M-V": -0.01, "spread": "0.22 eV"}, "loss_by_heat": {"equation": "imidazole* → imidazole", "doubts": ["Some of these results are doubtful; see the notes after them."], "reaction_energy_with_the_by_product_in_the_gas_eV": {"r²SCAN+rVV10": 1.86, "rev-vdW-DF2": 1.71, "optB88-vdW": 1.86, "HSE06-D3(BJ)": 1.82, "ωB97M-V": 1.97, "spread": "0.26 eV (14%)"}, "vibrations": "estimated", "log10_rate_per_molecule_per_second": {"r²SCAN+rVV10": [-4.3, -0.1, 2.8], "rev-vdW-DF2": [-2.6, 1.3, 4.0], "optB88-vdW": [-4.4, -0.1, 2.7], "HSE06-D3(BJ)": [-3.9, 0.3, 3.1], "ωB97M-V": [-5.7, 1.9]}, "notes_on_the_results": {"doubts": ["Its energy rises all the way to its products, with no transition state.", "The layer is crowded, in that its weakest molecule gains 0.5 eV less than a lone one in r²SCAN+rVV10. Any one molecule's loss can relieve that, so a fast loss may only thin the layer."]}}, "notes_on_the_results": {"doubts": ["At 200 °C, with the inhibitor at 100 Pa and what it gives off at 0.1 Pa, this layer's free energy is about 0.3 eV a cell above that of a layer of 1 molecule, by r²SCAN+rVV10 and a lone molecule's thermal terms. So it would fill only with more of the inhibitor, or less of that gas."]}}}, "precursor_on_a_full_layer": {"Ru(0001)": {"cell": "1.57 nm², with 156 atoms in the slab and its layer, 2×2 k-points and a cutoff of 510 eV", "whole_molecule": {"held_by": "bonding of its Hf to an inhibitor's N", "shortest_distances_Å": {"its Hf to an inhibitor's N": 2.22}, "height_of_its_Hf_above_the_undisturbed_layer's_highest_heavy_atom_Å": 1.4, "bader_charge_of_the_bound_molecule_e": -0.11, "binding_energy_eV": {"r²SCAN+rVV10": -1.62, "rev-vdW-DF2": -1.41, "optB88-vdW": -1.62, "spread": "0.21 eV (13%)"}, "vibrations": "estimated", "desorption": {"log10_prefactor_per_second_at_250_C": 17.0, "log10_rate_constant_per_second": {"r²SCAN+rVV10": [-1.0, 2.5, 4.8], "rev-vdW-DF2": [1.5, 4.4, 6.4], "optB88-vdW": [-1.1, 2.4, 4.7], "spread": [2.6, 2.0, 1.7]}}}, "other_reactions": [{"equation": "HfCl₄ → HfCl₃* + Cl*", "doubts": ["Some of these results are doubtful; see the notes after them."], "notes_on_the_results": {"doubts": ["No barrier was found.", "At 250 °C its product mostly falls back.", "That nothing hinders its way from the gas is the learned potential's finding alone.", "The search moved inhibitors by up to 1.8 Å across the face, and the energies include that. No barrier to those moves was calculated, so the layer may block more than this shows."]}}]}, "HfO₂": {"note": "These take the layer as given, though r²SCAN+rVV10 doesn't show it to stay at 150 or 350 °C.", "cell": "1.19 nm², with 129 atoms in the slab and its layer, 1×1 k-points and a cutoff of 540 eV", "whole_molecule": {"held_by": "bonding of its Hf to an inhibitor's N and hydrogen bonding of its Cl to the face's H", "shortest_distances_Å": {"its Cl to the face's H": 2.35, "its Hf to an inhibitor's N": 2.29}, "height_of_its_Hf_above_the_undisturbed_layer's_highest_heavy_atom_Å": -1.3, "bader_charge_of_the_bound_molecule_e": -0.1, "binding_energy_eV": {"r²SCAN+rVV10": -2.13, "rev-vdW-DF2": -1.91, "optB88-vdW": -2.21, "HSE06-D3(BJ)": -2.38, "ωB97M-V": -2.32, "spread": "0.47 eV (22%)"}, "vibrations": "estimated", "desorption": {"log10_prefactor_per_second_at_250_C": 18.5, "log10_rate_constant_per_second": {"r²SCAN+rVV10": [-7.0, -2.1], "rev-vdW-DF2": [-4.3, 0.0, 3.0], "optB88-vdW": [-7.8, -2.8, 0.6], "HSE06-D3(BJ)": [-9.9, -4.4, -0.8], "ωB97M-V": [-9.2, -3.9, -0.3]}}}, "other_reactions": [{"equation": "[C₃H₃N₂]H* + HfCl₄ → [C₃H₃N₂]HfCl₃* + HCl, where the inhibitor's group is in square brackets", "doubts": ["Some of these results are doubtful; see the notes after them."], "r²SCAN+rVV10": {"reaction_energy_with_the_by_product_in_the_gas_eV": -0.71}, "notes_on_the_results": {"doubts": ["Its saddle wasn't followed down to the reactants and the products.", "In the learned potential its products didn't keep the equation's bonds while they lay together on the surface, so only their energy apart is given."]}}]}}, "precursor_on_a_layer_with_one_molecule_missing": {"Ru(0001)": {"cell": "1.57 nm², with 148 atoms in the slab and its layer, 2×2 k-points and a cutoff of 510 eV", "whole_molecule": {"held_by": "bonding of its Hf to an inhibitor's N and bonding of its Cl to the face's Ru", "shortest_distances_Å": {"its Cl to the face's Ru": 2.46, "its Hf to an inhibitor's N": 2.27}, "height_of_its_Hf_above_the_undisturbed_layer's_highest_heavy_atom_Å": -0.1, "bader_charge_of_the_bound_molecule_e": -0.02, "binding_energy_eV": {"r²SCAN+rVV10": -2.71, "rev-vdW-DF2": -2.33, "optB88-vdW": -2.51, "spread": "0.38 eV (14%)"}, "vibrations": "estimated", "desorption": {"log10_prefactor_per_second_at_250_C": 17.6, "log10_rate_constant_per_second": {"r²SCAN+rVV10": [-13.9, -7.9, -3.8], "rev-vdW-DF2": [-9.4, -4.2, -0.7], "optB88-vdW": [-11.6, -6.0, -2.2], "spread": [4.5, 3.7, 3.1]}}}, "reactions": "No further reaction was searched, since in the learned potential the precursor reacts freely with the face itself. The products of scission of its Hf–Cl bond didn't keep their bonds as DFT relaxed them."}}, "comparison": {"about": "These are calculated steps on ideal slabs, and no forecast of whether or where a film grows, even where the methods agree. A rule that we built on such steps called 22 of 50 published cases of selective deposition rightly (44%), where always saying “no selectivity” gets 25. What follows comes from the same states as the rates above. The precursor's uptake is how often an empty site gains it for at least a second. Where the bound molecule stays that long, every collision is assumed to count, less any that a calculated saddle before that state turns back. Otherwise it's the collisions times the chance of its likeliest reaction that leaves its central atom there. It has a range where a product can fall back or carry that atom off, or where the whole molecule, if it ignored its neighbours, would fill most sites but leaves within a second, as the further step that uses that state up takes a second or no time. Where r²SCAN+rVV10 has a by-product leave within that second, its calculated exit is the further step, and gives no range. By our own criterion the inhibitor stays where a lone molecule takes the layer's form within 100 s at 100 Pa, and then can't return to the gas within a second. A form that loses an H to a metal, or an acidic one to a bare metallic nitride's N or a metal's adsorbed O (whose hop to the metal is assumed), stays instead unless it's over 0.2 eV uphill in free energy, with that H adsorbed or gone as H₂ at 0.1 Pa, and always where we lack the H's energy. The layer is then taken to be complete, unless heat removes one of its molecules, or takes one over the top of a scission on a metal (other than a β hydrogen's), within a second, which may only thin it, and the precursor then has no rate. Nor has it where a form that wouldn't last crosses such a top, or loses one of two fragments other than H, sooner than it returns to the gas. Otherwise, where no form stays the surface is taken to be clean, though a few molecules may still break there, and where only another form does, whose layer wasn't calculated, the precursor has no rate. A layer is full by our own cut-off on what a further molecule gains, and a missing molecule's site is as it was before the inhibitor came. Further bonds, cross-links and reactions of a molecule's leftover ligands are left out, and only a few sorts of loss were searched. A form that has given off a by-product is assumed not to return, though on a hydroxylated oxide it might, by taking a neighbouring OH's proton.", "the_inhibitor's_fate": {"Ru(0001)": {"note": "These leave out its decomposition, which has no calculated rate.", "r²SCAN+rVV10": ["stays unless it decomposes", "stays unless it decomposes", "stays unless it decomposes"], "rev-vdW-DF2": ["stays unless it decomposes", "stays but may not fill its layer", "stays but may not fill its layer"], "optB88-vdW": ["stays unless it decomposes", "stays but may not fill its layer", "stays but may not fill its layer"]}, "HfO₂": {"rev-vdW-DF2": ["reacts too slowly to stay", "thins or decomposes", "thins or decomposes"], "optB88-vdW": ["reacts too slowly to stay", "stays but takes a proton back", "thins or decomposes"], "HSE06-D3(BJ)": ["reacts too slowly to stay", "thins or decomposes", "thins or decomposes"], "ωB97M-V": ["stays in another form", "stays but takes a proton back", "thins or decomposes"]}}, "log10_of_the_precursor's_uptake_on_Ru(0001)_over_that_on_HfO₂": {"without the inhibitor": {"r²SCAN+rVV10": [0.0, 0.0, 0.0], "rev-vdW-DF2": [0.0, 0.0, 0.0], "optB88-vdW": [0.0, 0.0, 0.0], "spread": [0.0, 0.0, 0.0]}}, "at_250_C": {"the inhibitor": "By r²SCAN+rVV10, on Ru(0001) the inhibitor stays unless it decomposes, and on HfO₂ it stays but may not fill its layer. On Ru(0001) the layer's form comes from scission of its N–H bond, but a lone molecule mostly reacts by scission of one of its C–H bonds, from which no way to that form was calculated. On Ru(0001) no rate is given for the layer's loss by heat or H₂O. On HfO₂ heat removes a better-held molecule of the layer in about 10^0 s (imidazole* → imidazole, +1.9 eV), which may only thin it, as it's crowded. What that leaves can differ from the calculated gap. On HfO₂ the full layer's free energy is about 0.2 eV a cell above that of 3 of its 4 molecules, with its by-product at 0.1 Pa, so it may not fill. On HfO₂ a molecule of the layer takes a proton from the face in about 10^-12 s and stays in that form, which the uptakes leave out. On HfO₂ no rate is given for the layer's loss by H₂O. By rev-vdW-DF2 and HSE06-D3(BJ), on HfO₂ it thins or decomposes. The film's own surface is like HfO₂, so in this model further doses of the inhibitor would fare on the film as they do there.", "without the inhibitor": "By r²SCAN+rVV10, on Ru(0001) the precursor binds by 2.9 eV and stays, and is assumed to be taken up at every collision, which is an upper limit, as any barrier on its way in is left out. On HfO₂ the precursor binds by 2.8 eV and stays, and is assumed to be taken up at every collision, which is an upper limit, as any barrier on its way in is left out. Its calculated uptake is within tenfold on the two by all 3 methods. It's over 1 s⁻¹ on both by all 3 methods."}}}